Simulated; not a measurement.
{"formula": "MoSb2", "space_group": "C2/m", "property": "orbital make-up of the electronic states", "method": {"name": "r²SCAN, with Löwdin's projections of the states", "program": "our DFT code", "known_error": "In our tests on 61 crystals, our DFT code and VASP agreed within 0.05 eV on a centre and 1 point on a share nine times in ten, but another choice of orbitals often changes a share by 10 to 60% of itself, and typically moves a centre by 0.1 eV, or by 0.3 for an early metal's d and 0.7 for a metal's p."}, "notes": ["Our DFT code projects the states on free atoms' orbitals, made orthogonal by Löwdin's method, and our own script averages over energy, so counts and shares are approximate.", "A shell's centre is the mean energy of the middle 80% of its filled states, over all its element's atoms, and its marks are the means around their 10% and 90% points. Its count includes its share of the bonds, so a formally empty shell has one too.", "Energies are from the Fermi level, and states are counted down to −17 eV. A shell may have gaps between its marks, so its centre is a mean and needn't be a level. Weight in a distant band can pull a mark far out, and the centre too.", "Densities of states are of both spins, and are converged to about 5%, except beside narrow peaks and in dips. Those at the Fermi level are averaged over about 0.1 eV, so beside a steep edge they take in its tail.", "The rest of the states lies in shells that aren't named, such as most elements' outer s, or in no orbital, as between the atoms. Most metals' empty p shells aren't projected on, so their neighbours' counts and shares take in part of that weight.", "These states are calculated without spin–orbit coupling, which would split Sb 5p."], "caution": "The crystal's structure or ground state is in some doubt; see the notes after the results.", "structure": {"cell": {"a": 10.039, "b": 3.579, "c": 8.274, "beta": 119.9}, "sites": [["Mo", "4i", 0.1511, 0, 0.198], ["Sb", "4i", 0.1512, 0, 0.5388], ["Sb", "4i", 0.4038, 0, 0.107]], "relaxed_in": "r²SCAN", "starting_structure": "a calculated one, made by putting other elements into a structure from the Materials Project or the Crystallography Open Database and relaxing it with the learned potential PET-OMat"}, "values": {"filled_shells": {"Mo 4d": {"electrons_per_atom": 5.6, "centre_eV": -2.58, "lower_mark_eV": -6.2, "upper_mark_eV": -0.7}, "Sb 5s": {"electrons_per_atom": 1.6, "centre_eV": -10.05, "lower_mark_eV": -12.4, "upper_mark_eV": -5.1}, "Sb 5p": {"electrons_per_atom": 3.2, "centre_eV": -3.96, "lower_mark_eV": -8.1, "upper_mark_eV": -1.8}}, "states_at_the_fermi_level_per_eV_per_atom": 0.32, "mean_states_per_eV_per_atom_in_ranges_from_the_fermi_level": {"−1.5 to 0 eV": 0.38, "−0.3 to 0 eV": 0.3, "0 to 0.3 eV": 0.39, "0 to 1.5 eV": 0.71}, "shares_at_the_fermi_level_percent": {"Mo 4d": 64, "Sb 5p": 27, "Sb 5s": 5, "the rest": 4}, "states_at_the_fermi_level_per_eV_per_atom_of_its_element": {"Mo 4d": 0.62, "Sb 5s": 0.025, "Sb 5p": 0.13}}, "ground_state": {"method": "r²SCAN", "program": "our DFT code", "energy_above_hull_meV_per_atom": 6, "magnetic_order": "none"}, "notes_on_the_results": {"notes": ["Within 1.5 eV of the Fermi level the density of states, per eV and atom and averaged over about 0.1 eV, is highest (1.06) at +0.95 eV. Within 1.5 eV of the Fermi level it is lowest (0.13) at −0.90 eV.", "The remaining notes are on the crystal's structure and ground state.", "Learned potentials relaxed some other structures of this formula and put them higher, and DFT didn't calculate them, so one may still be lower."]}, "run_times": {"this_property": ["Our DFT code, r²SCAN single point with density of states (6 atoms, 11×11×11 k-mesh, 20×20×20 k-mesh for the density of states): 77 s on 16 vCPUs (AMD EPYC)."]}}